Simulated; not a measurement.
{"formula": "Sc2ZrFe4Si4", "space_group": "Immm", "property": "orbital make-up of the electronic states", "method": {"name": "r²SCAN, with Löwdin's projections of the states", "program": "our DFT code", "known_error": "In our tests on 61 crystals, our DFT code and VASP agreed within 0.05 eV on a centre and 1 point on a share nine times in ten, but another choice of orbitals often changes a share by 10 to 60% of itself, and typically moves a centre by 0.1 eV, or by 0.3 for an early metal's d and 0.7 for a metal's p."}, "notes": ["Our DFT code projects the states on free atoms' orbitals, made orthogonal by Löwdin's method, and our own script averages over energy, so counts and shares are approximate.", "A shell's centre is the mean energy of the middle 80% of its filled states, over all its element's atoms, and its marks are the means around their 10% and 90% points. Its count includes its share of the bonds, so a formally empty shell has one too.", "Energies are from the Fermi level, and states are counted down to −12 eV, or −17 for Sc 3d, Zr 4d and Si 3p. A shell may have gaps between its marks, so its centre is a mean and needn't be a level. Weight in a distant band can pull a mark far out, and the centre too.", "Densities of states are of both spins, and are converged to about 5%, except beside narrow peaks and in dips. Those at the Fermi level are averaged over about 0.1 eV, so beside a steep edge they take in its tail.", "The rest of the states lies in shells that aren't named, such as most elements' outer s, or in no orbital, as between the atoms. Most metals' empty p shells aren't projected on, so their neighbours' counts and shares take in part of that weight.", "The d shell of Sc is wide enough to take in part of the neighbours' states, so its weight in the filled states and at the Fermi level can be too high.", "The remaining notes are on the crystal's structure and ground state.", "r²SCAN puts the magnetic metals Cr, Fe and Co too low in energy beside many of their compounds, so one that has been made can seem unstable, most of all where that element is among its competing phases.", "r²SCAN can give a metal moments that are too large, or that the real one lacks, and can choose the wrong order."], "caution": "The crystal's structure or ground state is in some doubt; see the notes after the results.", "values": {"filled_shells": {"Sc 3d": {"electrons_per_atom": 2.0, "centre_eV": -2.18, "lower_mark_eV": -6.6, "upper_mark_eV": -0.3}, "Zr 4d": {"electrons_per_atom": 3.2, "centre_eV": -2.43, "lower_mark_eV": -6.2, "upper_mark_eV": -0.6}, "Fe 3d": {"electrons_per_atom": 6.8, "centre_eV": -2.56, "lower_mark_eV": -4.4, "upper_mark_eV": -0.7}, "Si 3p": {"electrons_per_atom": 3.2, "centre_eV": -3.38, "lower_mark_eV": -5.8, "upper_mark_eV": -1.2}}, "states_at_the_fermi_level_per_eV_per_atom": 0.49, "mean_states_per_eV_per_atom_in_ranges_from_the_fermi_level": {"−1.5 to 0 eV": 0.78, "−0.3 to 0 eV": 0.56, "0 to 0.3 eV": 0.6, "0 to 1.5 eV": 0.68}, "shares_at_the_fermi_level_percent": {"Fe 3d": 55, "Sc 3d": 19, "Zr 4d": 10, "Si 3p": 9, "the rest": 8}, "states_at_the_fermi_level_per_eV_per_atom_of_its_element": {"Sc 3d": 0.5, "Zr 4d": 0.52, "Fe 3d": 0.74, "Si 3p": 0.12}}, "structure": {"cell": {"a": 3.906, "b": 6.525, "c": 12.753}, "sites": [["Sc", "4i", 0, 0, 0.3756], ["Zr", "2b", 0, 0.5, 0.5], ["Fe", "8l", 0, 0.1826, 0.1752], ["Si", "4g", 0, 0.3093, 0], ["Si", "4j", 0.5, 0, 0.2245]], "relaxed_in": "r²SCAN", "starting_structure": "a calculated one from the Open Quantum Materials Database"}, "ground_state": {"method": "r²SCAN", "program": "our DFT code", "energy_above_hull_meV_per_atom": 37, "magnetic_order": "antiferromagnetic"}, "notes_on_the_results": {"notes": ["Within 1.5 eV of the Fermi level the density of states, per eV and atom and averaged over about 0.1 eV, is highest (1.18) at −1.35 eV. Within 1.5 eV of the Fermi level it is lowest (0.47) at −0.05 eV.", "The remaining notes are on the crystal's structure and ground state.", "In its magnetic order, a distortion shifts atoms by up to 0.02 Å, which is averaged out in the structure that is given."]}, "run_times": {"this_property": ["Our DFT code, r²SCAN single point with density of states (22 atoms, 6×6×6 k-mesh, 1,210-point k-mesh for the density of states, spin-polarised): 4.3 min on 16 vCPUs (Intel Xeon)."]}}